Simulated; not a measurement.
{"conductor": "RhSi (B20)", "space_group": "P2_13 (198)", "shape": "a free-standing wire along [111]", "atoms_in_the_bare_cut's_repeat": "Rh14Si14", "nominal_diameter_nm_at_r²SCAN's_lattice": 0.75, "series": ["The wires of RhSi (B20) along [111]", "Conductors' bare wires of about 0.8 nm in diameter"], "about": "The ballistic conductance counts the channels that are open along the current, with the atoms at rest. It's the most that this perfect periodic structure could pass, with ideal contacts, and isn't a resistivity: a real line conducts far less once it's longer than a mean free path, and roughness can scatter its surface's states most.", "method": "Plane-wave PAW DFT in VASP, in r²SCAN, PBEsol, RPBE and PBEsol+SOC, at 450 eV, with the datasets Si and Rh_pv, about 11 Å of vacuum and no dipole correction. The structure is r²SCAN's, and in PBEsol and RPBE it's scaled evenly to that method's own bulk volume, without being relaxed again. PBEsol+SOC adds spin–orbit coupling to PBEsol's converged potential, without further self-consistency. The self-consistent run, which gives the work function, has a Gaussian smearing of 0.06 eV, and k-points that span 60 Å or more. In its fixed potential we took the bands and their slopes at 30 k-points in r²SCAN, on a mesh that is 3 times as fine near the Fermi level. Our own script then continued each level linearly across its cell of that mesh, found the chemical potential at 300 K, and averaged the number of open channels over the electrons' energies. The bulk's values are calculated likewise, along the same direction. The nominal diameter and cross-section are those of a cylinder that holds the conductor's atoms at the bulk's mean volume for an atom. The excess energy is at 0 K, over as much of the bulk crystal as its atoms make. 1 fΩ m² is 10⁻¹⁵ Ω m², and one quantum is 77.5 µS.", "structure_found_by": "Of the round cuts of about this diameter through the crystal, we took the one that breaks the fewest bonds for its girth and keeps near the formula, by a count of bonds and not by DFT. It keeps r²SCAN's bulk lattice along its axis, in the shortest repeat. PBEsol relaxed all its atoms, both as cut and from a shaken start with no symmetry. The shaken one ended no lower, to within 9 meV, so r²SCAN then relaxed the other. Longer repeats and other packings weren't searched, so it needn't be the lowest form, and a real wire might reconstruct or break up. r²SCAN's relaxation has 0.1 eV of smearing, and k-points that span 40 Å or more. With those it also tried a start with parallel moments and one with mixed signs. No moment of 0.1 μB stayed that lowers the cell by 3 meV, so the final runs start with no spin. r²SCAN was also searched again with its final run's settings, from parallel and mixed moments, and the lowest settled state is taken if it's over 3 meV lower, in that method alone and with no further relaxation.", "tests": "Our sums gave free electrons' exact conductance within 1% in one, two and three dimensions, but they can miscount at a node or a small gap, usually upwards, unless the mesh there is very fine. Several metals' bulk conductances are within about 1% of those that a second code, our DFT code, gave by another method, and CoSi's and CuAl2's within 3%. A finer mesh moved most tested bulks' by at most about 1%. In six wires, of Cu, Ru, Mo, NiAl, CoSi and NbAs, a cutoff of 600 eV, 5 Å more vacuum or denser k-points in the self-consistent run moved r²SCAN's conductance by at most 1.3%, its excess energy by 0.2% and its work function by 0.09 eV (2%). Two other settings matter more. ", "lab_check": "The conductance hasn't been checked against measurements. The work functions missed our check, on 24 clean faces of ten elements, in films of 1.5 nm or more, against Derry, Kern and Worth's recommended values (as arXiv:1902.07811 quotes them). On average r²SCAN's were 0.28 eV (5.9%) off, PBEsol's 0.20 eV (4.2%) and RPBE's 0.41 eV (8.7%), mostly too low, where our mark was 5%. Their changes between faces were 38 to 43% off, against a mark of 35%, though about 89% had the right sign.", "doubts": ["Some of these results are doubtful; see the notes after them."], "results": {"r²SCAN": {"ballistic_conductance_along": {"[111]": {"in_quanta_of_2e2_over_h": 0.128, "per_area_of_the_cross_section_per_fOhm_m2": 0.0224, "the_bulk's_per_fOhm_m2": 0.1, "over_the_bulk's": 0.224, "quanta_with_the_chemical_potential_shifted_by_eV": {"-0.2": 1.22, "-0.1": 0.803, "+0.1": 0.766, "+0.2": 0.409}, "conductivity_over_the_bulk's_if_all_states_had_one_lifetime": 0.0801}}, "gap_eV": 0.14, "density_of_states_at_the_chemical_potential_per_eV_and_atom_of_the_conductor": 0.0611, "the_bulk's_density_of_states": 0.126, "work_function_eV": 4.69, "excess_energy_eV_per_atom": 0.897, "excess_energy_per_nominal_surface_J_m2": 2.1}, "PBEsol": {"lengths_scaled_by": 0.9973, "ballistic_conductance_along": {"[111]": {"in_quanta_of_2e2_over_h": 0.252, "per_area_of_the_cross_section_per_fOhm_m2": 0.0443, "the_bulk's_per_fOhm_m2": 0.103, "over_the_bulk's": 0.432, "quanta_with_the_chemical_potential_shifted_by_eV": {"-0.2": 1.44, "-0.1": 0.906, "+0.1": 0.779, "+0.2": 0.3}, "conductivity_over_the_bulk's_if_all_states_had_one_lifetime": 0.156}}, "gap_eV": 0.1, "density_of_states_at_the_chemical_potential_per_eV_and_atom_of_the_conductor": 0.123, "the_bulk's_density_of_states": 0.132, "work_function_eV": 4.7, "excess_energy_eV_per_atom": 0.987, "excess_energy_per_nominal_surface_J_m2": 2.32}, "RPBE": {"lengths_scaled_by": 1.0112, "ballistic_conductance_along": {"[111]": {"in_quanta_of_2e2_over_h": 0.212, "per_area_of_the_cross_section_per_fOhm_m2": 0.0361, "the_bulk's_per_fOhm_m2": 0.105, "over_the_bulk's": 0.344, "quanta_with_the_chemical_potential_shifted_by_eV": {"-0.2": 1.46, "-0.1": 0.903, "+0.1": 0.657, "+0.2": 0.259}, "conductivity_over_the_bulk's_if_all_states_had_one_lifetime": 0.115}}, "gap_eV": 0.11, "density_of_states_at_the_chemical_potential_per_eV_and_atom_of_the_conductor": 0.124, "the_bulk's_density_of_states": 0.147, "work_function_eV": 4.55, "excess_energy_eV_per_atom": 0.748, "excess_energy_per_nominal_surface_J_m2": 1.71}, "PBEsol+SOC": {"lengths_scaled_by": 0.9973, "ballistic_conductance_along": {"[111]": {"in_quanta_of_2e2_over_h": 0.285, "per_area_of_the_cross_section_per_fOhm_m2": 0.05, "the_bulk's_per_fOhm_m2": 0.101, "over_the_bulk's": 0.497, "quanta_with_the_chemical_potential_shifted_by_eV": {"-0.2": 1.35, "-0.1": 0.918, "+0.1": 0.87, "+0.2": 0.449}, "conductivity_over_the_bulk's_if_all_states_had_one_lifetime": 0.193}}, "gap_eV": 0.09, "density_of_states_at_the_chemical_potential_per_eV_and_atom_of_the_conductor": 0.133, "the_bulk's_density_of_states": 0.131}}, "agreement_on_the_conductance_per_area": {"[111]": {"range_across_methods_as_percent_of_their_mean": 72, "it_is": "below the bulk's in every method"}}, "inside_the_wire": {"about": "In r²SCAN.", "a_bond_joins_atoms_of_the_ideal_cut_within_A": 2.98, "percent_of_the_bulk's_bonds_lost": 36, "mean_change_in_a_bond's_length_percent": -2.2, "widest_distance_across_between_nuclei_A": 7.1, "percent_of_atoms_that_lost_a_bond": 93}, "structure_in_r²SCAN": {"repeat_A": [[8.1159, 0.0, 0.0]], "currents'_directions": {"[111]": [1.0, 0.0, 0.0]}, "atoms_A": [["Si", 0.444, 4.929, 7.729], ["Si", 3.122, 4.875, 8.678], ["Si", 5.874, 6.073, 8.294], ["Rh", 4.963, 3.518, 7.48], ["Rh", 2.295, 3.638, 6.738], ["Si", 6.837, 3.244, 9.345], ["Rh", 1.234, 3.286, 9.337], ["Si", 4.076, 4.908, 5.696], ["Rh", 6.771, 5.208, 6.083], ["Rh", 2.334, 6.514, 7.158], ["Rh", 7.695, 5.603, 10.027], ["Rh", 7.619, 2.788, 7.042], ["Rh", 5.039, 4.597, 10.094], ["Rh", 7.854, 7.196, 7.67], ["Si", 1.462, 7.019, 9.329], ["Rh", 3.924, 7.036, 9.396], ["Si", 3.111, 2.13, 8.329], ["Rh", 4.79, 6.914, 6.501], ["Si", 0.516, 4.005, 5.158], ["Si", 5.932, 3.05, 5.251], ["Rh", 2.244, 5.271, 10.86], ["Si", 0.482, 6.66, 5.524], ["Si", 3.268, 3.158, 10.772], ["Rh", 4.897, 1.784, 9.775], ["Si", 5.888, 1.368, 7.704], ["Rh", 2.131, 5.442, 4.513], ["Si", 5.788, 6.738, 10.74], ["Si", 0.359, 3.946, 11.502]]}, "notes_on_the_results": {"doubts": ["An atom moved by 0.6 Å from the ideal cut, so this has partly rebuilt itself, and may no longer have the named faces or the crystal's packing.", "In r²SCAN, PBEsol, RPBE and PBEsol+SOC it has a gap, so only thermal carriers conduct, and their number is very unsure, as these functionals usually underestimate gaps. The work function is then counted from within that gap."]}, "run_times": ["r²SCAN relaxation of a bulk crystal, in VASP, 2 runs (8 atoms): 53 to 181 s each on 16 vCPUs (AMD EPYC).", "r²SCAN bands of a bulk crystal, in VASP (8 atoms): 1,156 s on 32 vCPUs (Intel Xeon).", "PBEsol relaxation of a bulk crystal, in VASP, 2 runs (8 atoms): 17 to 56 s each on 16 vCPUs (AMD EPYC, Intel Xeon).", "PBEsol bands of a bulk crystal, in VASP (8 atoms): 539 s on 32 vCPUs (AMD EPYC).", "RPBE relaxation of a bulk crystal, in VASP, 2 runs (8 atoms): 51 to 68 s each on 16 vCPUs (AMD EPYC, Intel Xeon).", "RPBE bands of a bulk crystal, in VASP (8 atoms): 1,160 s on 32 vCPUs (Intel Xeon).", "PBEsol bands with spin–orbit coupling of a bulk crystal, in VASP (8 atoms): 4,425 s on 32 vCPUs (Intel Xeon).", "PBEsol relaxation of a wire, in VASP, 2 runs (28 atoms): 541 to 980 s each on 32 vCPUs (AMD EPYC).", "r²SCAN relaxation of a wire, in VASP (28 atoms): 1,724 s on 32 vCPUs (AMD EPYC).", "r²SCAN single point of a wire, in VASP, 4 runs (28 atoms): 592 to 1,029 s each on 32 vCPUs (AMD EPYC, Intel Xeon).", "r²SCAN bands of a wire, in VASP (28 atoms): 2,594 s on 32 vCPUs (AMD EPYC).", "r²SCAN single point of a bulk crystal, in VASP (8 atoms): 338 s on 16 vCPUs (AMD EPYC).", "PBEsol bands of a wire, in VASP (28 atoms): 1,224 s on 32 vCPUs (AMD EPYC).", "PBEsol single point of a bulk crystal, in VASP (8 atoms): 218 s on 16 vCPUs (Intel Xeon).", "RPBE bands of a wire, in VASP (28 atoms): 1,064 s on 32 vCPUs (AMD EPYC).", "RPBE single point of a bulk crystal, in VASP (8 atoms): 163 s on 16 vCPUs (Intel Xeon).", "PBEsol bands with spin–orbit coupling of a wire, in VASP (28 atoms): 3,574 s on 32 vCPUs (AMD EPYC)."]}